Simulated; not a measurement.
{"formula": "Ba3SrSb2O9", "space_group": "P-1", "property": "point defect", "of": {"defect": "W on Sb's site", "site": ["Sb", "2i", 0.3087, 0.6493, 0.344]}, "method": {"name": "HSE06 supercell at one k-point, with the atoms held where r²SCAN left them after a search in PBEsol, and corrected for its size", "program": "VASP 6.6.1, with our DFT code for the band gap and the permittivities, and pydefect 0.10.1 for the correction"}, "notes": ["Where W has a partly filled d or f shell, its levels are less sure, since its structures and spins come from semilocal functionals, and a hybrid too can misplace such a shell.", "Only the nearest neighbours are listed, so longer bonds may be left out.", "The remaining notes are on the crystal's structure and ground state.", "The gap in r²SCAN is typically 20 to 30% too narrow, by our tests."], "caution": "Some of these results are doubtful; see the notes after them.", "values": {"host_band_gap_eV": 5.12, "stable_charges": [1, 0, -1], "transition_levels": [{"charges": "+1/0", "above_valence_band_eV": 4.05, "below_conduction_band_eV": 1.07}, {"charges": "0/-1", "above_valence_band_eV": 4.06, "below_conduction_band_eV": 1.07}]}, "structure": {"cell": {"a": 6.114, "b": 6.118, "c": 15.173, "alpha": 90.17, "beta": 91.99, "gamma": 119.79}, "sites": [["Ba", "2i", 0.0115, 1.005, 0.2498], ["Ba", "2i", 0.3087, 0.6465, 0.9067], ["Ba", "2i", 0.3567, 0.6781, 0.5976], ["Sr", "1a", 0, 0, 0], ["Sr", "1b", 0, 0, 0.5], ["Sb", "2i", 0.3087, 0.6493, 0.344], ["Sb", "2i", 0.3591, 0.6874, 0.1562], ["O", "2i", 0.0542, 0.5641, 0.2346], ["O", "2i", 0.0815, 0.327, 0.3939], ["O", "2i", 0.1761, 0.8421, 0.3981], ["O", "2i", 0.1774, 0.3999, 0.0767], ["O", "2i", 0.2756, 0.908, 0.0906], ["O", "2i", 0.3131, 0.1996, 0.891], ["O", "2i", 0.4151, 0.2602, 0.5713], ["O", "2i", 0.4378, 0.486, 0.2544], ["O", "2i", 0.5151, 0.9468, 0.2612]], "relaxed_in": "r²SCAN", "starting_structure": "a measured one from the Crystallography Open Database"}, "ground_state": {"method": "r²SCAN", "program": "our DFT code", "energy_above_hull_meV_per_atom": 0, "magnetic_order": "none"}, "notes_on_the_results": {"notes": ["Charges from +1 to −1 were calculated, in a supercell of 90 atoms whose images lie 10.6 Å apart. There, at one mean-value k-point, away from Γ, VASP relaxed 13 defect structures with PBEsol, and then, with r²SCAN, the best at each charge that the defect held. A relaxation stops, often at its first step in the second functional, once it is predicted to gain under 4 meV more in the first or 8 meV in the second, and that gain is counted. One that runs out of steps may have up to 50 meV left. The size correction (after Kumagai and Oba) uses a static permittivity of 16 to 28 by axis. Of two sites it is on the one that is lowest at a charge of +1, by 0.05 eV in PBEsol. Its other charges were started only there, and on another site its levels may differ.", "VASP then ran HSE06 on three of the defect's structures and on the perfect cell, with the atoms held. Those are the states that were stable in r²SCAN or might become so, with any other spin that lay lowest in PBEsol but that neither of the two could hold, and the hybrid hasn't tested any other charge. The valence-band top is the perfect cell's highest level, moved by r²SCAN's step from its k-point to the true top, and the gap of 5.1 eV is HSE06's by our DFT code. These values leave out spin–orbit coupling, which hardly changes the ground state's gap.", "As the Fermi level rises through the gap, the defect's charge goes from +1 to 0, then −1. (+1/0) lies 4.05 eV above the valence-band top and 1.07 eV below the conduction-band bottom. (0/−1) lies 4.06 eV above the valence-band top and 1.07 eV below the conduction-band bottom.", "Counting from the valence-band top, the study from r²SCAN's energies, in the same gap, has (+1/0) at 3.44 eV; (0/−1) unsettled at 4.71 eV. That study's energy at a charge of 0 isn't plain r²SCAN's, whose self-interaction tends to spread a carrier. The trapped electron's energy is taken from its orbital, as calculated in the same structure without that carrier. Not all of that study's levels are settled.", "At a charge of +1, it has 6 O at 1.81 to 2.15 Å, where Sb had 6 O at 1.93 to 2.11 Å. At a charge of 0, with one unpaired electron and 85% of the atoms' spin on one W, it has 6 O at 1.82 to 2.16 Å, where Sb had 6 O at 1.93 to 2.11 Å. At a charge of −1, it has 6 O at 1.91 to 1.96 Å, where Sb had 6 O at 1.93 to 2.11 Å, and one O atom has moved 1.1 Å away from the defect's site.", "With self-interaction taken out, the study in r²SCAN traps an electron 1.68 eV from the conduction-band bottom, at a charge of 0. Methods can differ by half an eV or more on such a carrier, even on one structure.", "The charge 0 is stable by only 0.01 eV, which is within this method's error, so it may not be stable at all. In the study in r²SCAN, the last electron at a charge of −1 is bound hardly more deeply, if at all, than one that traps itself in the perfect crystal, which gains 0.75 eV with its self-interaction avoided. So it may belong or pass to the host, and that charge may not be stable. HSE06 often makes so wide a gap too narrow, by a few tenths of an eV or, in the widest, by over 2 eV, so levels may lie further from one edge or both than is given, and one just inside the true gap may be missed."], "on_the_method": {"known_error": "Twenty donors' levels were 0.13 eV from measured ones on average, but the eight deeper than 0.1 eV were 0.3 off and the worst 1.2."}}, "run_times": {"this_property": ["Our DFT code, r²SCAN single point (30 atoms, 24 k-points): 8 s on 16 vCPUs (Intel Xeon).", "Our DFT code, HSE06 single point with band energies (30 atoms, 12 k-points, bands at 4 k-points): 5.0 min on 16 vCPUs (Intel Xeon).", "Our DFT code, r²SCAN single point with band energies (30 atoms, 50 k-points, bands at 4 k-points): 22 s on 16 vCPUs (Intel Xeon).", "Our DFT code, r²SCAN DFPT Γ-point phonons, permittivity and Born charges with their ground state (30 atoms, 24 k-points, further k-points of its own for the field's response): 2.7 min on 16 vCPUs (AMD EPYC).", "pydefect, finite-size charge corrections, 21 runs: 2 to 4 s each on 4 vCPUs, summing to 53 s.", "Its runs, timed or not, include those on the perfect crystal, and the semilocal search for the defect's structures."]}}